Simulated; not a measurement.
{"material": "amorphous Ca₀.₆Ta₀.₄O₁.₆ on GaN", "family": "amorphous insulators on GaN and silicon carbide", "design": {"channel": "GaN", "host": "Ca", "guest": "Ta", "share": 0.4, "nitrogen": 0}, "what": "one periodic stack of amorphous Ca₀.₆Ta₀.₄O₁.₆ and GaN(0001), with two interfaces", "formula": "Ca24Ga120Ta16H18N120O73", "method": "Quenched from the melt with the learned potential PET-MAD, and partly relaxed in r²SCAN with the channel's inner planes held. The barriers use this stack's line-up, HSE06 edges for the channel, and dielectric-dependent PBE0 edges for the vibrating glass. The channel is two mirrored halves, whose backs are capped with hydrogen and face each other across a gap.", "check_against_measurements": {"summary": "Barriers for holes were compared with 18 photoemission values from three groups, mostly of simple oxides on GaN. A change of insulator within one group's values was 0.63 eV off, against 1.03 eV for predicting no change, but among the metal oxides alone it was hardly better than predicting no change. Barriers for electrons failed the same check (1.6 eV off, no better than no change), and oxynitrides, the interface's own dipole and the other properties are unchecked.", "properties": {"barrier for holes": {"bar": "missed, with an error in a change of 0.63 eV, where 0.5 was allowed and predicting no change gives 1.03", "least_change_taken_as_resolved": "0.65 eV"}}, "failed": {"barrier for electrons": "an error in a change of 1.63 eV, against a bar of 0.50 and 1.60 for predicting no change"}}, "known_limit": "Against 12 measured cases on GaN and SiC, ten of this method's conduction edges were within about 0.8 eV, as often high as low. MgO's was about 3 eV too low, and that of an oxide of Al and Ti 1.5 eV too high. So a change in the barrier for electrons between insulators was no better than predicting none.", "caveats": ["By our own rule, a cell is partly crystallised if its cations' strongest Bragg peak is over half a perfect crystal's. Glassy ones have 0.15 to 0.4 of it, and some lie between.", "The hybrid's gaps of these glasses can miss those of real films by about 2 eV either way. Silica's is 9.9 eV against a measured 8.9 (Afanas'ev and Stesmans, 2000), and MgO's barriers on GaN are 2.3 eV for holes and 0.1 for electrons, against a measured 1.2 and 2.8 (Supardan and colleagues, 2019)."], "quench_ps": 14.1, "partly_crystallised": false, "strongest_bragg_peak_of_the_cations": 0.243, "barriers_ev": {"electrons": 1.871, "holes": 1.414}, "r2scan_gap_at_one_k_point_ev": 2.346, "largest_force_left_ev_angstrom": 0.091, "structure_from_learned_potential": {"lattice_angstrom": [[9.567, 5.524, 0.0], [-9.567, 5.524, 0.0], [0.0, 0.0, 47.465]], "sites_fractional": [["Ga", 0.9956, 0.4994, 0.5912], ["Ga", 0.1648, 0.8341, 0.5912], ["Ga", 0.0015, 0.0008, 0.5902], ["Ga", 0.16, 0.3351, 0.5921], ["Ga", 0.3333, 0.6657, 0.5831], ["Ga", 0.3309, 0.1683, 0.5921], ["Ga", 0.5, 0.5018, 0.5919], ["Ga", 0.6673, 0.8359, 0.5905], ["Ga", 0.4985, 0.0019, 0.5938], ["Ga", 0.6645, 0.3353, 0.5921], ["Ga", 0.8255, 0.6708, 0.5926], ["Ga", 0.8321, 0.1689, 0.5916], ["N", 0.1655, 0.6673, 0.578], ["N", 0.3317, 0.0011, 0.5781], ["N", 0.1663, 0.1716, 0.578], ["N", 0.3301, 0.4973, 0.5772], ["N", 0.4992, 0.8358, 0.5776], ["N", 0.4956, 0.3339, 0.5781], ["N", 0.662, 0.668, 0.5766], ["N", 0.8344, 0.0027, 0.5778], ["N", 0.6643, 0.1659, 0.5783], ["N", 0.8318, 0.5055, 0.5782], ["N", 0.9973, 0.8308, 0.5776], ["N", 0.9963, 0.3347, 0.5769], ["Ga", 0.1643, 0.6666, 0.5357], ["Ga", 0.3337, 0.0007, 0.5371], ["Ga", 0.1672, 0.1676, 0.5368], ["Ga", 0.3331, 0.4972, 0.5357], ["Ga", 0.5022, 0.8362, 0.5358], ["Ga", 0.4995, 0.3331, 0.537], ["Ga", 0.6664, 0.6665, 0.5363], ["Ga", 0.834, 0.001, 0.5366], ["Ga", 0.6666, 0.1668, 0.5372], ["Ga", 0.8325, 0.5008, 0.5371], ["Ga", 0.9988, 0.8322, 0.5366], ["Ga", 0.9994, 0.3332, 0.5364], ["N", 0.0, 0.5, 0.5229], ["N", 0.1667, 0.8333, 0.5229], ["N", 0.0, 0.0, 0.5229], ["N", 0.1667, 0.3333, 0.5229], ["N", 0.3333, 0.6667, 0.5229], ["N", 0.3333, 0.1667, 0.5229], ["N", 0.5, 0.5, 0.5229], ["N", 0.6667, 0.8333, 0.5229], ["N", 0.5, 0.0, 0.5229], ["N", 0.6667, 0.3333, 0.5229], ["N", 0.8333, 0.6667, 0.5229], ["N", 0.8333, 0.1667, 0.5229], ["Ga", 0.0, 0.5, 0.4817], ["Ga", 0.1667, 0.8333, 0.4817], ["Ga", 0.0, 0.0, 0.4817], ["Ga", 0.1667, 0.3333, 0.4817], ["Ga", 0.3333, 0.6667, 0.4817], ["Ga", 0.3333, 0.1667, 0.4817], ["Ga", 0.5, 0.5, 0.4817], ["Ga", 0.6667, 0.8333, 0.4817], ["Ga", 0.5, 0.0, 0.4817], ["Ga", 0.6667, 0.3333, 0.4817], ["Ga", 0.8333, 0.6667, 0.4817], ["Ga", 0.8333, 0.1667, 0.4817], ["N", 0.1667, 0.6667, 0.4682], ["N", 0.3333, 1.0, 0.4682], ["N", 0.1667, 0.1667, 0.4682], ["N", 0.3333, 0.5, 0.4682], ["N", 0.5, 0.8333, 0.4682], ["N", 0.5, 0.3333, 0.4682], ["N", 0.6667, 0.6667, 0.4682], ["N", 0.8333, 1.0, 0.4682], ["N", 0.6667, 0.1667, 0.4682], ["N", 0.8333, 0.5, 0.4682], ["N", 0.0, 0.8333, 0.4682], ["N", 1.0, 0.3333, 0.4682], ["Ga", 0.1667, 0.6667, 0.427], ["Ga", 0.3333, 1.0, 0.427], ["Ga", 0.1667, 0.1667, 0.427], ["Ga", 0.3333, 0.5, 0.427], ["Ga", 0.5, 0.8333, 0.427], ["Ga", 0.5, 0.3333, 0.427], ["Ga", 0.6667, 0.6667, 0.427], ["Ga", 0.8333, 1.0, 0.427], ["Ga", 0.6667, 0.1667, 0.427], ["Ga", 0.8333, 0.5, 0.427], ["Ga", 0.0, 0.8333, 0.427], ["Ga", 1.0, 0.3333, 0.427], ["N", 0.0, 0.5, 0.4135], ["N", 0.1667, 0.8333, 0.4135], ["N", 0.0, 0.0, 0.4135], ["N", 0.1667, 0.3333, 0.4135], ["N", 0.3333, 0.6667, 0.4135], ["N", 0.3333, 0.1667, 0.4135], ["N", 0.5, 0.5, 0.4135], ["N", 0.6667, 0.8333, 0.4135], ["N", 0.5, 0.0, 0.4135], ["N", 0.6667, 0.3333, 0.4135], ["N", 0.8333, 0.6667, 0.4135], ["N", 0.8333, 0.1667, 0.4135], ["Ga", 0.0, 0.5, 0.3723], ["Ga", 0.1667, 0.8333, 0.3723], ["Ga", 0.0, 0.0, 0.3723], ["Ga", 0.1667, 0.3333, 0.3723], ["Ga", 0.3333, 0.6667, 0.3723], ["Ga", 0.3333, 0.1667, 0.3723], ["Ga", 0.5, 0.5, 0.3723], ["Ga", 0.6667, 0.8333, 0.3723], ["Ga", 0.5, 0.0, 0.3723], ["Ga", 0.6667, 0.3333, 0.3723], ["Ga", 0.8333, 0.6667, 0.3723], ["Ga", 0.8333, 0.1667, 0.3723], ["N", 0.1667, 0.6667, 0.3588], ["N", 0.3333, 1.0, 0.3588], ["N", 0.1667, 0.1667, 0.3588], ["N", 0.3333, 0.5, 0.3588], ["N", 0.5, 0.8333, 0.3588], ["N", 0.5, 0.3333, 0.3588], ["N", 0.6667, 0.6667, 0.3588], ["N", 0.8333, 1.0, 0.3588], ["N", 0.6667, 0.1667, 0.3588], ["N", 0.8333, 0.5, 0.3588], ["N", 0.0, 0.8333, 0.3588], ["N", 1.0, 0.3333, 0.3588], ["H", 0.3333, 1.0, 0.3373], ["H", 0.1667, 0.1667, 0.3373], ["H", 0.3333, 0.5, 0.3373], ["H", 0.5, 0.8333, 0.3373], ["H", 0.6667, 0.6667, 0.3373], ["H", 0.6667, 0.1667, 0.3373], ["H", 0.8333, 0.5, 0.3373], ["H", 0.0, 0.8333, 0.3373], ["H", 1.0, 0.3333, 0.3373], ["Ga", 0.9992, 0.4964, 0.0033], ["Ga", 0.1677, 0.8252, 0.0003], ["Ga", 0.0038, 0.9955, 0.0], ["Ga", 0.1619, 0.3301, 0.0014], ["Ga", 0.3297, 0.661, 0.9988], ["Ga", 0.3322, 0.1648, 0.9995], ["Ga", 0.4877, 0.4895, 0.9988], ["Ga", 0.6715, 0.8296, 0.9956], ["Ga", 0.5029, 0.9975, 0.0066], ["Ga", 0.6666, 0.3317, 0.9964], ["Ga", 0.844, 0.6684, 0.0009], ["Ga", 0.8353, 0.1601, 0.9989], ["N", 0.169, 0.6636, 0.0151], ["N", 0.3342, 0.9982, 0.0126], ["N", 0.1676, 0.1641, 0.0138], ["N", 0.3299, 0.4978, 0.014], ["N", 0.5021, 0.8286, 0.012], ["N", 0.4997, 0.3291, 0.0126], ["N", 0.6648, 0.6587, 0.011], ["N", 0.8338, 0.9918, 0.0128], ["N", 0.6685, 0.1663, 0.013], ["N", 0.8295, 0.4951, 0.0137], ["N", 0.0068, 0.8329, 0.015], ["N", 0.9964, 0.3272, 0.0148], ["Ga", 0.1675, 0.6666, 0.0553], ["Ga", 0.3318, 0.0, 0.0551], ["Ga", 0.1665, 0.1661, 0.0547], ["Ga", 0.3332, 0.4998, 0.0547], ["Ga", 0.5007, 0.8305, 0.0545], ["Ga", 0.5007, 0.3333, 0.0539], ["Ga", 0.6662, 0.6656, 0.0532], ["Ga", 0.8331, 0.9984, 0.0539], ["Ga", 0.6693, 0.1693, 0.0547], ["Ga", 0.832, 0.4992, 0.0546], ["Ga", 0.0007, 0.8335, 0.0552], ["Ga", 0.9996, 0.3321, 0.0552], ["N", 0.0, 0.5, 0.0682], ["N", 0.1667, 0.8333, 0.0682], ["N", 0.0, 0.0, 0.0682], ["N", 0.1667, 0.3333, 0.0682], ["N", 0.3333, 0.6667, 0.0682], ["N", 0.3333, 0.1667, 0.0682], ["N", 0.5, 0.5, 0.0682], ["N", 0.6667, 0.8333, 0.0682], ["N", 0.5, 0.0, 0.0682], ["N", 0.6667, 0.3333, 0.0682], ["N", 0.8333, 0.6667, 0.0682], ["N", 0.8333, 0.1667, 0.0682], ["Ga", 0.0, 0.5, 0.1094], ["Ga", 0.1667, 0.8333, 0.1094], ["Ga", 0.0, 0.0, 0.1094], ["Ga", 0.1667, 0.3333, 0.1094], ["Ga", 0.3333, 0.6667, 0.1094], ["Ga", 0.3333, 0.1667, 0.1094], ["Ga", 0.5, 0.5, 0.1094], ["Ga", 0.6667, 0.8333, 0.1094], ["Ga", 0.5, 0.0, 0.1094], ["Ga", 0.6667, 0.3333, 0.1094], ["Ga", 0.8333, 0.6667, 0.1094], ["Ga", 0.8333, 0.1667, 0.1094], ["N", 0.1667, 0.6667, 0.1229], ["N", 0.3333, 1.0, 0.1229], ["N", 0.1667, 0.1667, 0.1229], ["N", 0.3333, 0.5, 0.1229], ["N", 0.5, 0.8333, 0.1229], ["N", 0.5, 0.3333, 0.1229], ["N", 0.6667, 0.6667, 0.1229], ["N", 0.8333, 1.0, 0.1229], ["N", 0.6667, 0.1667, 0.1229], ["N", 0.8333, 0.5, 0.1229], ["N", 0.0, 0.8333, 0.1229], ["N", 1.0, 0.3333, 0.1229], ["Ga", 0.1667, 0.6667, 0.1642], ["Ga", 0.3333, 1.0, 0.1642], ["Ga", 0.1667, 0.1667, 0.1642], ["Ga", 0.3333, 0.5, 0.1642], ["Ga", 0.5, 0.8333, 0.1642], ["Ga", 0.5, 0.3333, 0.1642], ["Ga", 0.6667, 0.6667, 0.1642], ["Ga", 0.8333, 1.0, 0.1642], ["Ga", 0.6667, 0.1667, 0.1642], ["Ga", 0.8333, 0.5, 0.1642], ["Ga", 0.0, 0.8333, 0.1642], ["Ga", 1.0, 0.3333, 0.1642], ["N", 0.0, 0.5, 0.1776], ["N", 0.1667, 0.8333, 0.1776], ["N", 0.0, 0.0, 0.1776], ["N", 0.1667, 0.3333, 0.1776], ["N", 0.3333, 0.6667, 0.1776], ["N", 0.3333, 0.1667, 0.1776], ["N", 0.5, 0.5, 0.1776], ["N", 0.6667, 0.8333, 0.1776], ["N", 0.5, 0.0, 0.1776], ["N", 0.6667, 0.3333, 0.1776], ["N", 0.8333, 0.6667, 0.1776], ["N", 0.8333, 0.1667, 0.1776], ["Ga", 0.0, 0.5, 0.2189], ["Ga", 0.1667, 0.8333, 0.2189], ["Ga", 0.0, 0.0, 0.2189], ["Ga", 0.1667, 0.3333, 0.2189], ["Ga", 0.3333, 0.6667, 0.2189], ["Ga", 0.3333, 0.1667, 0.2189], ["Ga", 0.5, 0.5, 0.2189], ["Ga", 0.6667, 0.8333, 0.2189], ["Ga", 0.5, 0.0, 0.2189], ["Ga", 0.6667, 0.3333, 0.2189], ["Ga", 0.8333, 0.6667, 0.2189], ["Ga", 0.8333, 0.1667, 0.2189], ["N", 0.1667, 0.6667, 0.2324], ["N", 0.3333, 1.0, 0.2324], ["N", 0.1667, 0.1667, 0.2324], ["N", 0.3333, 0.5, 0.2324], ["N", 0.5, 0.8333, 0.2324], ["N", 0.5, 0.3333, 0.2324], ["N", 0.6667, 0.6667, 0.2324], ["N", 0.8333, 1.0, 0.2324], ["N", 0.6667, 0.1667, 0.2324], ["N", 0.8333, 0.5, 0.2324], ["N", 0.0, 0.8333, 0.2324], ["N", 1.0, 0.3333, 0.2324], ["H", 0.3333, 1.0, 0.2538], ["H", 0.1667, 0.1667, 0.2538], ["H", 0.3333, 0.5, 0.2538], ["H", 0.5, 0.8333, 0.2538], ["H", 0.6667, 0.6667, 0.2538], ["H", 0.6667, 0.1667, 0.2538], ["H", 0.8333, 0.5, 0.2538], ["H", 0.0, 0.8333, 0.2538], ["H", 1.0, 0.3333, 0.2538], ["O", 0.1593, 0.3138, 0.9629], ["O", 0.6949, 0.5623, 0.9043], ["Ta", 0.8484, 0.1658, 0.8623], ["Ca", 0.3126, 0.4299, 0.6617], ["O", 0.2731, 0.0822, 0.7621], ["O", 0.0438, 0.6743, 0.791], ["Ta", 0.0901, 0.6197, 0.7099], ["Ta", 0.6477, 0.9559, 0.7668], ["Ca", 0.6002, 0.2134, 0.7635], ["Ca", 0.8872, 0.0167, 0.6584], ["Ca", 0.4794, 0.0269, 0.8303], ["O", 0.7912, 0.6756, 0.7853], ["Ta", 0.5574, 0.4337, 0.7112], ["O", 0.0729, 0.9867, 0.6837], ["O", 0.8618, 0.0094, 0.8556], ["O", 0.6649, 0.3259, 0.958], ["O", 0.8854, 0.7013, 0.9627], ["O", 0.1493, 0.1858, 0.9125], ["O", 0.3914, 0.0727, 0.8708], ["O", 0.3148, 0.6574, 0.9601], ["O", 0.0775, 0.4573, 0.916], ["Ca", 0.6712, 0.6072, 0.9468], ["O", 0.8388, 0.3421, 0.6764], ["O", 0.0042, 0.2279, 0.6816], ["Ca", 0.8245, 0.5195, 0.6532], ["Ca", 0.9129, 0.0555, 0.9304], ["Ca", 0.4355, 0.6771, 0.717], ["O", 0.2146, 0.9467, 0.9134], ["O", 0.9729, 0.4822, 0.7359], ["O", 0.0186, 0.6697, 0.918], ["O", 0.1421, 0.5166, 0.6845], ["O", 0.7458, 0.822, 0.6823], ["O", 0.174, 0.8076, 0.9618], ["Ca", 0.2839, 0.1157, 0.7133], ["Ta", 0.039, 0.8413, 0.9384], ["Ca", 0.8081, 0.8558, 0.8197], ["O", 0.6588, 0.5498, 0.6795], ["O", 0.3168, 0.9934, 0.6769], ["O", 0.197, 0.1515, 0.8284], ["Ca", 0.2333, 0.8514, 0.766], ["Ta", 0.9799, 0.3393, 0.6537], ["Ca", 0.1395, 0.0439, 0.8741], ["O", 0.1813, 0.7893, 0.8639], ["O", 0.0107, 0.5043, 0.9654], ["O", 0.7813, 0.4119, 0.7803], ["O", 0.3734, 0.4792, 0.8587], ["O", 0.3142, 0.1486, 0.6318], ["O", 0.5631, 0.7184, 0.8202], ["Ta", 0.0872, 0.761, 0.8287], ["Ta", 0.8769, 0.594, 0.7648], ["O", 0.2451, 0.9255, 0.8118], ["O", 0.792, 0.002, 0.7907], ["Ca", 0.341, 0.8114, 0.6577], ["O", 0.9929, 0.4933, 0.6297], ["O", 0.8244, 0.1705, 0.9008], ["O", 0.4642, 0.5006, 0.733], ["O", 0.6748, 0.8463, 0.6291], ["Ta", 0.6356, 0.6931, 0.6534], ["Ta", 0.2827, 0.2922, 0.9397], ["O", 0.6569, 0.3412, 0.6294], ["Ca", 0.8877, 0.2704, 0.7164], ["O", 0.0058, 0.6764, 0.6831], ["O", 0.4484, 0.4635, 0.96], ["O", 0.4913, 0.5314, 0.6295], ["Ta", 0.3148, 0.1772, 0.7978], ["Ta", 0.1731, 0.9848, 0.6512], ["Ca", 0.4991, 0.1877, 0.9273], ["O", 0.4277, 0.3431, 0.9079], ["O", 0.7873, 0.6785, 0.6305], ["O", 0.7401, 0.5498, 0.7335], ["Ta", 0.5332, 0.4941, 0.8815], ["Ta", 0.3411, 0.9102, 0.8914], ["O", 0.0286, 0.9935, 0.6282], ["O", 0.7103, 0.0975, 0.7399], ["O", 0.0324, 0.9836, 0.9619], ["O", 0.5386, 0.2608, 0.7228], ["Ca", 0.8586, 0.326, 0.9371], ["O", 0.3283, 0.1719, 0.9594], ["O", 0.1648, 0.8302, 0.6309], ["O", 0.4966, 0.2191, 0.8062], ["O", 0.4865, 0.9818, 0.9186], ["O", 0.3952, 0.3181, 0.6881], ["O", 0.667, 0.8099, 0.9574], ["O", 0.8604, 0.1819, 0.6305], ["O", 0.5458, 0.6793, 0.8861], ["Ca", 0.499, 0.7851, 0.9277], ["O", 0.4603, 0.6721, 0.6704], ["O", 0.1475, 0.3584, 0.63], ["O", 0.2661, 0.6101, 0.8338], ["O", 0.9806, 0.8366, 0.8407], ["O", 0.7097, 0.1807, 0.8423], ["Ca", 0.5507, 0.5794, 0.7787], ["O", 0.946, 0.874, 0.9084], ["Ta", 0.1471, 0.6178, 0.9375], ["Ca", 0.7424, 0.392, 0.8276], ["Ca", 0.519, 0.176, 0.6566], ["O", 0.9513, 0.5736, 0.8454], ["O", 0.2744, 0.7476, 0.7229], ["Ca", 0.8874, 0.7636, 0.7053], ["O", 0.6276, 0.4799, 0.8512], ["O", 0.0172, 0.3219, 0.8521], ["O", 0.3474, 0.3565, 0.7902], ["O", 0.5777, 0.7745, 0.7534], ["O", 0.5031, 0.976, 0.7821], ["O", 0.8374, 0.151, 0.9616], ["O", 0.0248, 0.7399, 0.7387], ["Ca", 0.8882, 0.6801, 0.8805], ["Ca", 0.1093, 0.5437, 0.8717], ["O", 0.2856, 0.7132, 0.9062], ["Ta", 0.4433, 0.6856, 0.8501], ["Ca", 0.2072, 0.367, 0.8271], ["O", 0.4596, 0.8586, 0.8621], ["O", 0.4869, 0.986, 0.6316]]}, "structure_after_r2scan": {"lattice_angstrom": [[9.567, 5.524, 0.0], [-9.567, 5.524, 0.0], [0.0, 0.0, 47.465]], "sites_fractional": [["Ga", 0.9971, 0.5009, 0.5911], ["Ga", 0.1669, 0.8367, 0.5915], ["Ga", 0.004, 0.0028, 0.5907], ["Ga", 0.1615, 0.3369, 0.5927], ["Ga", 0.335, 0.6677, 0.5834], ["Ga", 0.3333, 0.1709, 0.592], ["Ga", 0.5016, 0.5039, 0.5922], ["Ga", 0.6699, 0.8385, 0.5906], ["Ga", 0.5004, 0.0035, 0.5939], ["Ga", 0.6668, 0.338, 0.592], ["Ga", 0.8275, 0.6725, 0.5924], ["Ga", 0.8343, 0.1707, 0.5918], ["N", 0.1671, 0.6697, 0.5781], ["N", 0.3336, 0.0033, 0.5782], ["N", 0.1682, 0.1736, 0.5782], ["N", 0.3315, 0.4988, 0.5776], ["N", 0.5016, 0.8375, 0.5777], ["N", 0.4976, 0.3365, 0.5781], ["N", 0.6635, 0.67, 0.5768], ["N", 0.8371, 0.0048, 0.5779], ["N", 0.6666, 0.1682, 0.5785], ["N", 0.8339, 0.5078, 0.5781], ["N", 0.9994, 0.8332, 0.5779], ["N", 0.9985, 0.3365, 0.577], ["Ga", 0.1645, 0.667, 0.5359], ["Ga", 0.334, 0.0011, 0.5371], ["Ga", 0.1674, 0.1679, 0.537], ["Ga", 0.3331, 0.4972, 0.536], ["Ga", 0.5025, 0.8365, 0.5359], ["Ga", 0.4996, 0.3335, 0.537], ["Ga", 0.6665, 0.6667, 0.5364], ["Ga", 0.8345, 0.0014, 0.5367], ["Ga", 0.6669, 0.1671, 0.5373], ["Ga", 0.8328, 0.5012, 0.5371], ["Ga", 0.9992, 0.8326, 0.5368], ["Ga", 0.9997, 0.3332, 0.5365], ["N", 0.0, 0.5, 0.5229], ["N", 0.1667, 0.8333, 0.5229], ["N", 0.0, 0.0, 0.5229], ["N", 0.1667, 0.3333, 0.5229], ["N", 0.3333, 0.6667, 0.5229], ["N", 0.3333, 0.1667, 0.5229], ["N", 0.5, 0.5, 0.5229], ["N", 0.6667, 0.8333, 0.5229], ["N", 0.5, 0.0, 0.5229], ["N", 0.6667, 0.3333, 0.5229], ["N", 0.8333, 0.6667, 0.5229], ["N", 0.8333, 0.1667, 0.5229], ["Ga", 0.0, 0.5, 0.4817], ["Ga", 0.1667, 0.8333, 0.4817], ["Ga", 0.0, 0.0, 0.4817], ["Ga", 0.1667, 0.3333, 0.4817], ["Ga", 0.3333, 0.6667, 0.4817], ["Ga", 0.3333, 0.1667, 0.4817], ["Ga", 0.5, 0.5, 0.4817], ["Ga", 0.6667, 0.8333, 0.4817], ["Ga", 0.5, 0.0, 0.4817], ["Ga", 0.6667, 0.3333, 0.4817], ["Ga", 0.8333, 0.6667, 0.4817], ["Ga", 0.8333, 0.1667, 0.4817], ["N", 0.1667, 0.6667, 0.4682], ["N", 0.3333, 1.0, 0.4682], ["N", 0.1667, 0.1667, 0.4682], ["N", 0.3333, 0.5, 0.4682], ["N", 0.5, 0.8333, 0.4682], ["N", 0.5, 0.3333, 0.4682], ["N", 0.6667, 0.6667, 0.4682], ["N", 0.8333, 1.0, 0.4682], ["N", 0.6667, 0.1667, 0.4682], ["N", 0.8333, 0.5, 0.4682], ["N", 0.0, 0.8333, 0.4682], ["N", 1.0, 0.3333, 0.4682], ["Ga", 0.1667, 0.6667, 0.427], ["Ga", 0.3333, 1.0, 0.427], ["Ga", 0.1667, 0.1667, 0.427], ["Ga", 0.3333, 0.5, 0.427], ["Ga", 0.5, 0.8333, 0.427], ["Ga", 0.5, 0.3333, 0.427], ["Ga", 0.6667, 0.6667, 0.427], ["Ga", 0.8333, 1.0, 0.427], ["Ga", 0.6667, 0.1667, 0.427], ["Ga", 0.8333, 0.5, 0.427], ["Ga", 0.0, 0.8333, 0.427], ["Ga", 1.0, 0.3333, 0.427], ["N", 0.0, 0.5, 0.4135], ["N", 0.1667, 0.8333, 0.4135], ["N", 0.0, 0.0, 0.4135], ["N", 0.1667, 0.3333, 0.4135], ["N", 0.3333, 0.6667, 0.4135], ["N", 0.3333, 0.1667, 0.4135], ["N", 0.5, 0.5, 0.4135], ["N", 0.6667, 0.8333, 0.4135], ["N", 0.5, 0.0, 0.4135], ["N", 0.6667, 0.3333, 0.4135], ["N", 0.8333, 0.6667, 0.4135], ["N", 0.8333, 0.1667, 0.4135], ["Ga", 0.0, 0.5, 0.3723], ["Ga", 0.1667, 0.8333, 0.3723], ["Ga", 0.0, 0.0, 0.3723], ["Ga", 0.1667, 0.3333, 0.3723], ["Ga", 0.3333, 0.6667, 0.3723], ["Ga", 0.3333, 0.1667, 0.3723], ["Ga", 0.5, 0.5, 0.3723], ["Ga", 0.6667, 0.8333, 0.3723], ["Ga", 0.5, 0.0, 0.3723], ["Ga", 0.6667, 0.3333, 0.3723], ["Ga", 0.8333, 0.6667, 0.3723], ["Ga", 0.8333, 0.1667, 0.3723], ["N", 0.1667, 0.6667, 0.3588], ["N", 0.3333, 1.0, 0.3588], ["N", 0.1667, 0.1667, 0.3588], ["N", 0.3333, 0.5, 0.3588], ["N", 0.5, 0.8333, 0.3588], ["N", 0.5, 0.3333, 0.3588], ["N", 0.6667, 0.6667, 0.3588], ["N", 0.8333, 1.0, 0.3588], ["N", 0.6667, 0.1667, 0.3588], ["N", 0.8333, 0.5, 0.3588], ["N", 0.0, 0.8333, 0.3588], ["N", 1.0, 0.3333, 0.3588], ["H", 0.3333, 1.0, 0.3373], ["H", 0.1667, 0.1667, 0.3373], ["H", 0.3333, 0.5, 0.3373], ["H", 0.5, 0.8333, 0.3373], ["H", 0.6667, 0.6667, 0.3373], ["H", 0.6667, 0.1667, 0.3373], ["H", 0.8333, 0.5, 0.3373], ["H", 0.0, 0.8333, 0.3373], ["H", 1.0, 0.3333, 0.3373], ["Ga", 0.9999, 0.4977, 0.0034], ["Ga", 0.1662, 0.8258, 0.9999], ["Ga", 0.0027, 0.9951, 0.9999], ["Ga", 0.1635, 0.332, 0.0014], ["Ga", 0.3311, 0.6628, 0.9989], ["Ga", 0.3326, 0.1665, 0.9987], ["Ga", 0.4908, 0.4907, 0.9964], ["Ga", 0.6705, 0.8329, 0.996], ["Ga", 0.5028, 0.9997, 0.0062], ["Ga", 0.6688, 0.3308, 0.9975], ["Ga", 0.8376, 0.6648, 0.0008], ["Ga", 0.8362, 0.1615, 0.9992], ["N", 0.17, 0.6656, 0.0149], ["N", 0.333, 0.9989, 0.0121], ["N", 0.1673, 0.1643, 0.0134], ["N", 0.3334, 0.4994, 0.0133], ["N", 0.5017, 0.8306, 0.0122], ["N", 0.5002, 0.3302, 0.0121], ["N", 0.6631, 0.6608, 0.0108], ["N", 0.8346, 0.9931, 0.013], ["N", 0.6697, 0.1653, 0.0137], ["N", 0.8309, 0.4962, 0.014], ["N", 0.004, 0.8308, 0.0144], ["N", 0.9981, 0.3293, 0.0148], ["Ga", 0.1676, 0.6669, 0.0551], ["Ga", 0.3316, 0.0002, 0.0548], ["Ga", 0.1665, 0.1661, 0.0544], ["Ga", 0.334, 0.5001, 0.0542], ["Ga", 0.5007, 0.831, 0.0545], ["Ga", 0.5005, 0.3338, 0.0535], ["Ga", 0.6654, 0.6655, 0.053], ["Ga", 0.8333, 0.9986, 0.0539], ["Ga", 0.6692, 0.1688, 0.0549], ["Ga", 0.8323, 0.4995, 0.0547], ["Ga", 0.0002, 0.8331, 0.0549], ["Ga", 0.9998, 0.3323, 0.0552], ["N", 0.0, 0.5, 0.0682], ["N", 0.1667, 0.8333, 0.0682], ["N", 0.0, 0.0, 0.0682], ["N", 0.1667, 0.3333, 0.0682], ["N", 0.3333, 0.6667, 0.0682], ["N", 0.3333, 0.1667, 0.0682], ["N", 0.5, 0.5, 0.0682], ["N", 0.6667, 0.8333, 0.0682], ["N", 0.5, 0.0, 0.0682], ["N", 0.6667, 0.3333, 0.0682], ["N", 0.8333, 0.6667, 0.0682], ["N", 0.8333, 0.1667, 0.0682], ["Ga", 0.0, 0.5, 0.1094], ["Ga", 0.1667, 0.8333, 0.1094], ["Ga", 0.0, 0.0, 0.1094], ["Ga", 0.1667, 0.3333, 0.1094], ["Ga", 0.3333, 0.6667, 0.1094], ["Ga", 0.3333, 0.1667, 0.1094], ["Ga", 0.5, 0.5, 0.1094], ["Ga", 0.6667, 0.8333, 0.1094], ["Ga", 0.5, 0.0, 0.1094], ["Ga", 0.6667, 0.3333, 0.1094], ["Ga", 0.8333, 0.6667, 0.1094], ["Ga", 0.8333, 0.1667, 0.1094], ["N", 0.1667, 0.6667, 0.1229], ["N", 0.3333, 1.0, 0.1229], ["N", 0.1667, 0.1667, 0.1229], ["N", 0.3333, 0.5, 0.1229], ["N", 0.5, 0.8333, 0.1229], ["N", 0.5, 0.3333, 0.1229], ["N", 0.6667, 0.6667, 0.1229], ["N", 0.8333, 1.0, 0.1229], ["N", 0.6667, 0.1667, 0.1229], ["N", 0.8333, 0.5, 0.1229], ["N", 0.0, 0.8333, 0.1229], ["N", 1.0, 0.3333, 0.1229], ["Ga", 0.1667, 0.6667, 0.1642], ["Ga", 0.3333, 1.0, 0.1642], ["Ga", 0.1667, 0.1667, 0.1642], ["Ga", 0.3333, 0.5, 0.1642], ["Ga", 0.5, 0.8333, 0.1642], ["Ga", 0.5, 0.3333, 0.1642], ["Ga", 0.6667, 0.6667, 0.1642], ["Ga", 0.8333, 1.0, 0.1642], ["Ga", 0.6667, 0.1667, 0.1642], ["Ga", 0.8333, 0.5, 0.1642], ["Ga", 0.0, 0.8333, 0.1642], ["Ga", 1.0, 0.3333, 0.1642], ["N", 0.0, 0.5, 0.1776], ["N", 0.1667, 0.8333, 0.1776], ["N", 0.0, 0.0, 0.1776], ["N", 0.1667, 0.3333, 0.1776], ["N", 0.3333, 0.6667, 0.1776], ["N", 0.3333, 0.1667, 0.1776], ["N", 0.5, 0.5, 0.1776], ["N", 0.6667, 0.8333, 0.1776], ["N", 0.5, 0.0, 0.1776], ["N", 0.6667, 0.3333, 0.1776], ["N", 0.8333, 0.6667, 0.1776], ["N", 0.8333, 0.1667, 0.1776], ["Ga", 0.0, 0.5, 0.2189], ["Ga", 0.1667, 0.8333, 0.2189], ["Ga", 0.0, 0.0, 0.2189], ["Ga", 0.1667, 0.3333, 0.2189], ["Ga", 0.3333, 0.6667, 0.2189], ["Ga", 0.3333, 0.1667, 0.2189], ["Ga", 0.5, 0.5, 0.2189], ["Ga", 0.6667, 0.8333, 0.2189], ["Ga", 0.5, 0.0, 0.2189], ["Ga", 0.6667, 0.3333, 0.2189], ["Ga", 0.8333, 0.6667, 0.2189], ["Ga", 0.8333, 0.1667, 0.2189], ["N", 0.1667, 0.6667, 0.2324], ["N", 0.3333, 1.0, 0.2324], ["N", 0.1667, 0.1667, 0.2324], ["N", 0.3333, 0.5, 0.2324], ["N", 0.5, 0.8333, 0.2324], ["N", 0.5, 0.3333, 0.2324], ["N", 0.6667, 0.6667, 0.2324], ["N", 0.8333, 1.0, 0.2324], ["N", 0.6667, 0.1667, 0.2324], ["N", 0.8333, 0.5, 0.2324], ["N", 0.0, 0.8333, 0.2324], ["N", 1.0, 0.3333, 0.2324], ["H", 0.3333, 1.0, 0.2538], ["H", 0.1667, 0.1667, 0.2538], ["H", 0.3333, 0.5, 0.2538], ["H", 0.5, 0.8333, 0.2538], ["H", 0.6667, 0.6667, 0.2538], ["H", 0.6667, 0.1667, 0.2538], ["H", 0.8333, 0.5, 0.2538], ["H", 0.0, 0.8333, 0.2538], ["H", 1.0, 0.3333, 0.2538], ["O", 0.1686, 0.3292, 0.963], ["O", 0.6747, 0.4947, 0.9069], ["Ta", 0.8679, 0.1781, 0.8625], ["Ca", 0.3156, 0.4412, 0.663], ["O", 0.3108, 0.1001, 0.762], ["O", 0.0644, 0.6828, 0.7914], ["Ta", 0.106, 0.6303, 0.7094], ["Ta", 0.669, 0.9747, 0.7707], ["Ca", 0.5963, 0.2166, 0.7644], ["Ca", 0.8915, 0.0204, 0.6591], ["Ca", 0.4871, 0.0243, 0.8335], ["O", 0.8183, 0.6915, 0.7862], ["Ta", 0.5706, 0.4486, 0.7117], ["O", 0.0829, 0.9969, 0.684], ["O", 0.8964, 0.0279, 0.8579], ["O", 0.6762, 0.3138, 0.96], ["O", 0.8661, 0.6855, 0.9624], ["O", 0.1258, 0.1717, 0.9147], ["O", 0.3933, 0.0802, 0.8709], ["O", 0.3207, 0.6709, 0.9601], ["O", 0.0946, 0.4648, 0.9157], ["Ca", 0.6719, 0.6409, 0.9396], ["O", 0.8335, 0.3421, 0.6755], ["O", 0.997, 0.2288, 0.6825], ["Ca", 0.8328, 0.5277, 0.6533], ["Ca", 0.8905, 0.0367, 0.9311], ["Ca", 0.4957, 0.7234, 0.7159], ["O", 0.177, 0.9367, 0.9092], ["O", 0.9913, 0.4949, 0.7362], ["O", 0.0136, 0.6612, 0.9174], ["O", 0.1351, 0.5151, 0.6825], ["O", 0.744, 0.8225, 0.6838], ["O", 0.1614, 0.8044, 0.9611], ["Ca", 0.2994, 0.1279, 0.7135], ["Ta", 0.016, 0.8244, 0.9386], ["Ca", 0.8361, 0.8753, 0.8206], ["O", 0.6667, 0.5554, 0.6792], ["O", 0.3286, 0.0066, 0.677], ["O", 0.2004, 0.1644, 0.8277], ["Ca", 0.2523, 0.8631, 0.7669], ["Ta", 0.9814, 0.3431, 0.6541], ["Ca", 0.1285, 0.0628, 0.8721], ["O", 0.218, 0.7999, 0.8594], ["O", 0.0153, 0.5062, 0.9655], ["O", 0.7893, 0.4209, 0.7797], ["O", 0.387, 0.4855, 0.858], ["O", 0.3229, 0.157, 0.6318], ["O", 0.5951, 0.7377, 0.8226], ["Ta", 0.0969, 0.7698, 0.8292], ["Ta", 0.8953, 0.604, 0.7646], ["O", 0.2457, 0.9461, 0.811], ["O", 0.8178, 0.0296, 0.794], ["Ca", 0.3457, 0.8169, 0.6591], ["O", 0.9944, 0.4958, 0.6295], ["O", 0.8299, 0.1772, 0.9003], ["O", 0.4944, 0.5318, 0.7341], ["O", 0.6829, 0.852, 0.6293], ["Ta", 0.6407, 0.6969, 0.653], ["Ta", 0.2727, 0.2875, 0.9385], ["O", 0.6624, 0.3501, 0.6291], ["Ca", 0.885, 0.2812, 0.7167], ["O", 0.0187, 0.6875, 0.6833], ["O", 0.461, 0.4654, 0.9575], ["O", 0.4956, 0.5361, 0.6299], ["Ta", 0.328, 0.1779, 0.7996], ["Ta", 0.183, 0.9945, 0.6513], ["Ca", 0.5255, 0.2324, 0.9268], ["O", 0.3982, 0.3299, 0.9046], ["O", 0.7923, 0.6836, 0.6304], ["O", 0.762, 0.569, 0.7334], ["Ta", 0.5344, 0.4825, 0.8812], ["Ta", 0.3275, 0.9233, 0.8936], ["O", 0.0349, 0.9994, 0.6287], ["O", 0.7171, 0.1089, 0.7426], ["O", 0.0206, 0.9727, 0.9616], ["O", 0.5585, 0.2781, 0.7225], ["Ca", 0.8682, 0.328, 0.9373], ["O", 0.3251, 0.1735, 0.9586], ["O", 0.1726, 0.8387, 0.6312], ["O", 0.5086, 0.2212, 0.8097], ["O", 0.4669, 0.001, 0.9216], ["O", 0.3985, 0.3362, 0.6915], ["O", 0.667, 0.8312, 0.9573], ["O", 0.8635, 0.1841, 0.6306], ["O", 0.5643, 0.6673, 0.8901], ["Ca", 0.4997, 0.8141, 0.9278], ["O", 0.4665, 0.6801, 0.6697], ["O", 0.1502, 0.361, 0.6308], ["O", 0.2995, 0.6297, 0.8333], ["O", 0.992, 0.8411, 0.8448], ["O", 0.7258, 0.1844, 0.842], ["Ca", 0.5743, 0.5942, 0.7801], ["O", 0.8861, 0.8243, 0.9126], ["Ta", 0.1499, 0.6207, 0.9378], ["Ca", 0.7517, 0.3951, 0.827], ["Ca", 0.5378, 0.1811, 0.6565], ["O", 0.9672, 0.5833, 0.8458], ["O", 0.2971, 0.7537, 0.7185], ["Ca", 0.9055, 0.7788, 0.7058], ["O", 0.6509, 0.497, 0.8516], ["O", 0.0356, 0.3364, 0.8526], ["O", 0.3725, 0.3624, 0.7911], ["O", 0.611, 0.7976, 0.7567], ["O", 0.5153, 0.9813, 0.7854], ["O", 0.8469, 0.1548, 0.962], ["O", 0.0482, 0.7516, 0.7386], ["Ca", 0.8685, 0.6548, 0.8806], ["Ca", 0.1318, 0.559, 0.8716], ["O", 0.2873, 0.7304, 0.9069], ["Ta", 0.4692, 0.6965, 0.8518], ["Ca", 0.2244, 0.3837, 0.8247], ["O", 0.4893, 0.8634, 0.8672], ["O", 0.4921, 0.988, 0.6317]]}, "definitions": "The barrier for holes is the channel's valence edge less the insulator's, and that for electrons is the insulator's conduction edge less the channel's. By our own rule, the glass's valence edge passes over one filled level for every 20 anions, which in oxides usually puts it 0.2 to 0.7 eV under the highest, and with nitrogen can put it further. Its conduction edge passes over up to as many empty levels that are spread over fewer than ten atoms.", "run_times": ["r²SCAN and HSE06 on the channel's crystal (4 atoms): 11 s on 16 vCPUs (Intel Xeon).", "melt, quench and vibrations of the glass with PET-MAD, 6 runs (104 atoms): 1,670 to 2,508 s each on 4 vCPUs (AMD EPYC).", "r²SCAN relaxation of the glass in the DFT code, 6 runs (104 atoms): 257 to 1,081 s each on 16 vCPUs (AMD EPYC, Intel Xeon).", "levels of the glass in the DFT code, once with HSE06 and twice with dielectric-dependent PBE0, 6 runs (104 atoms): 251 to 654 s each on 16 vCPUs (AMD EPYC, Intel Xeon).", "melt and quench of the insulator on the channel with PET-MAD, 10 runs (281 atoms): 1,226 to 1,910 s each on 16 vCPUs (AMD EPYC, Intel Xeon).", "r²SCAN relaxation of the stack in the DFT code, 10 runs (371 atoms): 450 to 1,004 s each on 16 vCPUs (AMD EPYC, Intel Xeon)."]}